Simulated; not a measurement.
{"series": "elimination from an adsorbed fragment, as the crystal changes (reaction: SiH₂Cl* + H* → SiH₂* + HCl(g); face: (110); cover of the other sites: H; site: two bonded surface atoms)", "what_changes": "the crystal", "about": "These values are gathered from the members' own records, and the series may have further members that aren't given here. A pair of members is compared in the methods that have both. The methods disagree on it if two put it in opposite orders, each by more than any stated margin, and it's otherwise too close to tell if one is within that margin. Signs are counted likewise. A percentage is null where the mean size is within the margin. Agreement between methods doesn't show that they're right.", "quantities": [{"quantity": "the barrier from the lowest earlier minimum on the surface to the saddle, in eV", "methods_and_checks": [{"for": ["Ge, at two bonded surface atoms (Ge–SiH₂Cl and Ge–H)"], "about": "Plane-wave PAW DFT on slabs in the DFT code, with no zero-point terms. A learned potential proposed the structures, r²SCAN+rVV10 converged them, and any other method is a single point on those. This sort of step hasn't been checked against measurements. Where 17 of our saddles' energies from the gas were set against experiments, mostly for small molecules on silicon and metals, r²SCAN+rVV10 was off by 0.38 eV on average (70% of their mean size), and too low in 16. On the same structures the error was 0.30 eV (55%) in rev-vdW-DF2, 0.28 eV (51%) in RPBE. RPBE has no dispersion term, so can put a state that dispersion binds, as it does a large adsorbed molecule, far too high. The methods' agreement is therefore also counted without it."}, {"for": ["Si, at two bonded surface atoms (Si–SiH₂Cl and Si–H)"], "about": "Plane-wave PAW DFT on slabs in the DFT code, with no zero-point terms. A learned potential proposed the structures, r²SCAN+rVV10 converged them, and any other method is a single point on those. This sort of step hasn't been checked against measurements. Where 17 of our saddles' energies from the gas were set against experiments, mostly for small molecules on silicon and metals, r²SCAN+rVV10 was off by 0.38 eV on average (70% of their mean size), and too low in 16. On the same structures the error was 0.30 eV (55%) in rev-vdW-DF2, 0.28 eV (51%) in RPBE. RPBE has no dispersion term, so can put a state that dispersion binds, as it does a large adsorbed molecule, far too high. The methods' agreement is therefore also counted without it. A value “on a cluster” is a hybrid's on the slab, corrected to the named method on a cluster that is cut from it, and so isn't independent of that hybrid's."}], "members": [{"member": "Ge, at two bonded surface atoms (Ge–SiH₂Cl and Ge–H)", "note": "Its own record lists a doubt.", "r²SCAN+rVV10": 2.24, "HSE06-D3(BJ)": 2.3, "rev-vdW-DF2": 1.86, "RPBE": 1.95}, {"member": "Si, at two bonded surface atoms (Si–SiH₂Cl and Si–H)", "note": "Its own record lists a doubt.", "r²SCAN+rVV10": 2.81, "CCSD(T) on a cluster": 3.24, "HSE06-D3(BJ)": 2.88, "rev-vdW-DF2": 2.69, "RPBE": 2.68, "ωB97M-V": 3.22}], "agreement": {"margin": 0.03, "all methods but RPBE and CCSD(T) on a cluster": {"on_each_member's_sign": {"agree": 2, "disagree": 0}, "on_each_pair's_order": {"agree": 1, "disagree": 0}}, "all methods": {"on_each_member's_sign": {"agree": 2, "disagree": 0}, "on_each_pair's_order": {"agree": 1, "disagree": 0}}, "HSE06-D3(BJ) against r²SCAN+rVV10": {"on_each_member's_sign": {"agree": 2, "disagree": 0}, "on_each_pair's_order": {"agree": 1, "disagree": 0}, "mean_difference": 0.065, "mean_absolute_difference_as_percent_of_the_mean_size": 2.6, "mean_absolute_difference_in_changes_between_members_as_percent_of_their_mean_size": 1.8}, "rev-vdW-DF2 against r²SCAN+rVV10": {"on_each_member's_sign": {"agree": 2, "disagree": 0}, "on_each_pair's_order": {"agree": 1, "disagree": 0}, "mean_difference": -0.25, "mean_absolute_difference_as_percent_of_the_mean_size": 9.9, "mean_absolute_difference_in_changes_between_members_as_percent_of_their_mean_size": 45.6}, "RPBE against r²SCAN+rVV10": {"on_each_member's_sign": {"agree": 2, "disagree": 0}, "on_each_pair's_order": {"agree": 1, "disagree": 0}, "mean_difference": -0.21, "mean_absolute_difference_as_percent_of_the_mean_size": 8.3, "mean_absolute_difference_in_changes_between_members_as_percent_of_their_mean_size": 28.1}}}, {"quantity": "the reaction energy, in eV", "methods_and_checks": [{"for": ["Ge, at two bonded surface atoms (Ge–SiH₂Cl and Ge–H)"], "about": "Plane-wave PAW DFT on slabs in the DFT code, with no zero-point terms. A learned potential proposed the structures, r²SCAN+rVV10 converged them, and any other method is a single point on those. This sort of step hasn't been checked against measurements. Where 17 of our saddles' energies from the gas were set against experiments, mostly for small molecules on silicon and metals, r²SCAN+rVV10 was off by 0.38 eV on average (70% of their mean size), and too low in 16. On the same structures the error was 0.30 eV (55%) in rev-vdW-DF2, 0.28 eV (51%) in RPBE. RPBE has no dispersion term, so can put a state that dispersion binds, as it does a large adsorbed molecule, far too high. The methods' agreement is therefore also counted without it."}, {"for": ["Si, at two bonded surface atoms (Si–SiH₂Cl and Si–H)"], "about": "Plane-wave PAW DFT on slabs in the DFT code, with no zero-point terms. A learned potential proposed the structures, r²SCAN+rVV10 converged them, and any other method is a single point on those. This sort of step hasn't been checked against measurements. Where 17 of our saddles' energies from the gas were set against experiments, mostly for small molecules on silicon and metals, r²SCAN+rVV10 was off by 0.38 eV on average (70% of their mean size), and too low in 16. On the same structures the error was 0.30 eV (55%) in rev-vdW-DF2, 0.28 eV (51%) in RPBE. RPBE has no dispersion term, so can put a state that dispersion binds, as it does a large adsorbed molecule, far too high. The methods' agreement is therefore also counted without it. A value “on a cluster” is a hybrid's on the slab, corrected to the named method on a cluster that is cut from it, and so isn't independent of that hybrid's."}], "members": [{"member": "Ge, at two bonded surface atoms (Ge–SiH₂Cl and Ge–H)", "note": "Its own record lists a doubt.", "r²SCAN+rVV10": 2.42, "HSE06-D3(BJ)": 2.47, "rev-vdW-DF2": 2.28, "RPBE": 1.96}, {"member": "Si, at two bonded surface atoms (Si–SiH₂Cl and Si–H)", "note": "Its own record lists a doubt.", "r²SCAN+rVV10": 2.48, "CCSD(T) on a cluster": 2.59, "HSE06-D3(BJ)": 2.52, "rev-vdW-DF2": 2.39, "RPBE": 2.04, "ωB97M-V": 2.65}], "agreement": {"margin": 0.03, "all methods but RPBE and CCSD(T) on a cluster": {"on_each_member's_sign": {"agree": 2, "disagree": 0}, "on_each_pair's_order": {"agree": 1, "disagree": 0}}, "all methods": {"on_each_member's_sign": {"agree": 2, "disagree": 0}, "on_each_pair's_order": {"agree": 1, "disagree": 0}}, "HSE06-D3(BJ) against r²SCAN+rVV10": {"on_each_member's_sign": {"agree": 2, "disagree": 0}, "on_each_pair's_order": {"agree": 1, "disagree": 0}, "mean_difference": 0.045, "mean_absolute_difference_as_percent_of_the_mean_size": 1.8, "mean_absolute_difference_in_changes_between_members_as_percent_of_their_mean_size": 16.7}, "rev-vdW-DF2 against r²SCAN+rVV10": {"on_each_member's_sign": {"agree": 2, "disagree": 0}, "on_each_pair's_order": {"agree": 1, "disagree": 0}, "mean_difference": -0.115, "mean_absolute_difference_as_percent_of_the_mean_size": 4.7, "mean_absolute_difference_in_changes_between_members_as_percent_of_their_mean_size": 83.3}, "RPBE against r²SCAN+rVV10": {"on_each_member's_sign": {"agree": 2, "disagree": 0}, "on_each_pair's_order": {"agree": 1, "disagree": 0}, "mean_difference": -0.45, "mean_absolute_difference_as_percent_of_the_mean_size": 18.4, "mean_absolute_difference_in_changes_between_members_as_percent_of_their_mean_size": 33.3}}}]}